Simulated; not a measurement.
{"formula": "FrCmS2", "space_group": "R-3m", "property": "relaxed structure and formation energy", "method": {"name": "r²SCAN+rVV10", "program": "dft", "known_error": "On compounds of Pa to Cm in our tests, with or without rVV10, it missed over 50 measured formation enthalpies by 0.07 to 0.08 eV per atom and 147 volumes by 2.2% on average."}, "notes": ["DFT took every step of the relaxation. No distortion of lower symmetry was looked for, except any that an order of spins or orbitals brings, so the crystal may be unstable against one.", "The values with spin–orbit coupling rest on a further run, with no atom moved and the spins started along c. All the others leave it out. With Pa to Cm we haven't tested the coupling's effect on the formation energy against measurement, and it can differ much between functionals and between programs.", "The hull is built from a list of measured and predicted phases of these elements, in the same method. Most of those were relaxed by a learned potential and then loosely by DFT, which in a few left the potential's cell as it was.", "The density takes Cm's mass number as 247.", "Nearly all the compounds of Cm and Fr from which the hull is built are copies of like elements' compounds, so a missing competing phase is likelier than usual.", "Francium and curium have no stable isotopes, so this crystal is radioactive.", "Its gap is called direct or indirect in the zone of the magnetic cell, which is twice as large as the crystal's primitive cell and folds its bands.", "The gap in r²SCAN+rVV10 is typically 20 to 30% too narrow, by our tests.", "With spin–orbit coupling a gap in r²SCAN+rVV10 is usually too narrow, so it needn't be nearer the real one than the gap without.", "r²SCAN+rVV10 can choose the wrong magnetic order, or give one to a crystal that really has none."], "caution": "Some of these results are doubtful; see the notes after them.", "structure": {"cell": {"a": 4.161, "c": 24.568}, "sites": [["Fr", "3a", 0, 0, 0], ["Cm", "3b", 0, 0, 0.5], ["S", "6c", 0, 0, 0.2272]], "relaxed_in": "r²SCAN+rVV10", "before_relaxation": {"source": "a guess, made by putting other elements into another crystal's structure, with its cell estimated from like compounds, by learned potentials and a fit to DFT's volumes", "space_group": "R-3m", "cell": {"a": 4.24, "c": 24.244}, "sites": [["Fr", "3a", 0, 0, 0], ["Cm", "3b", 0, 0, 0.5], ["S", "6c", 0, 0, 0.227]]}}, "values": {"formation_energy_eV_per_atom": -2.011, "energy_above_hull_meV_per_atom": 0, "band_gap_eV": 2.27, "gap_is_direct": false, "least_direct_gap_eV": 2.3, "density_g_per_cm3": 7.22, "volume_Å3_per_atom": 30.7, "magnetic_order": "antiferromagnetic", "kind_of_order_is_decided_in_this_method": true, "net_moment_μB_per_formula_unit": 0.0, "formation_energy_with_spin_orbit_eV_per_atom": -1.998, "band_gap_with_spin_orbit_eV": 2.07, "dimensions_of_bonding": 3, "is_polar": false, "nearest_neighbours_Å": {"Cm–S": 2.83, "Fr–S": 3.55}, "neighbours": {"Fr": "6 S at 3.55 Å", "Cm": "6 S at 2.83 Å [CmS₆ octahedron, angles 85 to 95°]", "S": "3 Cm at 2.83 Å and 3 Fr at 3.55 Å"}, "lowest_mixture_of_other_formulas": [{"formula": "Cm2S3", "space_group": "Pnma", "share_of_atoms": 0.625, "formation_energy_eV_per_atom": -2.291, "structure_is_by_analogy": true}, {"formula": "Fr2S", "space_group": "Pnma", "share_of_atoms": 0.375, "formation_energy_eV_per_atom": -1.187, "structure_is_by_analogy": true}], "energy_above_that_mixture_meV_per_atom": -135}, "notes_on_the_results": {"notes": ["Through its 6 S, Cm shares edges with 6 Cm. That count leaves out Fr.", "The formation energy is relative to bcc Fr (a calculated form, as the solid has never been made), antiferromagnetic distorted double hcp Cm and orthorhombic S₈.", "Another structure of this formula, one built by analogy with a form of CsPuS₂, in space group P6_3/mmc, lies 3 meV per atom below the crystal, which counts as a tie, and has nearly the same volume.", "The relaxed crystal is itself among the listed phases, one built by analogy with a form of CsCeS₂."]}, "run_times": {"relaxation_and_ground_state": ["r²SCAN+rVV10 single point, 9 runs (spin-polarised): from 18 s (4 atoms, 100 k-points, light settings) to 54 s (8 atoms, 64 k-points, light settings) on 4 vCPUs (Intel Xeon), summing to 4.7 min.", "r²SCAN+rVV10 single point, 2 runs (spin-polarised): 24 s (8 atoms, 196 k-points) and 27 s (16 atoms, 36 k-points, light settings) on 16 vCPUs (Intel Xeon).", "r²SCAN+rVV10 relaxation (4 atoms, 81 k-points, spin-polarised, 5 steps): 84 s on 4 vCPUs (Intel Xeon).", "r²SCAN+rVV10 single point with band energies, 2 runs (8 atoms, 196 k-points, spin-polarised): 16 s (bands at 88 k-points) and 23 s (bands at 10 k-points) on 16 vCPUs.", "r²SCAN+rVV10 single point with band energies (8 atoms, 24 k-points, bands at 11 k-points, spin-polarised): 72 s on 4 vCPUs (Intel Xeon).", "r²SCAN+rVV10+SOC single point with band energies, 2 runs (8 atoms, 24 k-points): 97 s (bands at 11 k-points) and 2.6 min (with a search for the band edges over many further k-points) on 16 vCPUs.", "Together these used 2.0 vCPU-hours."]}}